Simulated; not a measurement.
{"title": "The binding of H–O pairs in Ir", "host": {"structure": "face-centred cubic", "space_group": "Fm-3m (225)", "sites_in_the_supercell": 108, "its_shortest_side_Å": 11.6}, "method": "Plane-wave PAW DFT in VASP 6.6.1, at 0 K and with no zero-point energy, in one periodic supercell of the ideal crystal. The learned potential PET-MAD proposed starts, and r²SCAN relaxed them. PBEsol and RPBE are single points on those structures, scaled to each one's own volume, and might themselves prefer others. All three share r²SCAN's corrections for a denser k-mesh and for elastic images. Relaxations were at a fixed lattice, at 420 eV on a 2×2×2 shifted mesh. The pairs' began shaken, and any symmetry that they nearly ended with was then made exact. The guests' values are from final single points at 500 eV, on a 4×4×4 shifted mesh, with Gaussian smearing of 0.2 eV extrapolated to none. The denser mesh is 6×6×6 shifted, with r²SCAN's density held, so VASP warns of its stress and forces, which aren't used. The potential relaxed 40 placings of the pair, and r²SCAN 5 of those: the nearest few, and the potential's lowest. So a lower form, or a bound one further apart, can have been missed. Sites are compared without the correction for images, with a replaced atom going to the bulk. No run with a guest had spin.", "definitions": "A binding energy is the total energy of the two lone guests' cells, less that of the pair's cell and the perfect one, so it's positive where they attract. It's corrected for each cell's elastic energy with its periodic images, by point dipoles in an anisotropic continuum, from r²SCAN's stresses and stiffness in all three methods. Each guest is on the site that r²SCAN found lowest for it alone, of those listed as tried, and may shift in a pair. Only the lowest place of each sort is given, and another, such as a second kind of void, can lie within 0.03 eV. The host lacks only the atoms that the guests replace. No further vacancy, antisite or third guest takes part, and nothing precipitates, though any of those may lie far lower. Spins are collinear, with no spin–orbit coupling. A relaxation volume is that by which the free crystal would swell, and a moment is that in the atom's own sphere. A guest's neighbours are the host's atoms up to 0.35 Å beyond its nearest. A lone guest's offset of under 0.1 Å from its site may only be left from a shaken start.", "lab_check": "Pairs of a substitutional and an interstitial guest missed our mark against measurements. For O with Ti, V and Ta in Nb, r²SCAN binds too weakly by 0.19, 0.14 and 0.24 eV (27, 25 and 80%), so its mean error is 37% of their mean binding, where the mark was 30%. The signs and the order are right. Those measurements (Lauf and Altstetter, Acta Metall. 27, 1979) rest on a model of trapping in alloys of a few per cent. No other host, and no interstitial but O, was checked.", "known_errors": "The cell's size is probably the largest error. Going from 108 to 256 atoms moved r²SCAN's binding energy of the closest pair by 0.004 eV (2%) for Al–Al in Cu and 0.005 (10%) for Cu–Cu in Al, but by 0.08 (48%) for Ti–O in Al, whose greatest fell by 0.06 (60%). So one of under about 0.1 eV may be the cell's, even where the methods agree. Relaxing at the coarser settings can leave 0.02 eV, which is 20% of a weak binding of 0.1 eV. In five cases, denser meshes moved r²SCAN's by up to 0.024 eV (at most 14% of a case's largest), and the other two methods', with the shared correction, by up to 0.04 (at most 42%). In two, a higher cutoff with harder datasets moved them by up to 0.008 eV (5%). Those tests moved a lone guest's relaxation volume by up to 1.3 Å³ (20%). A harder search with the same potential, from another seed, found no lower pair in 6 of 6 cases. All these tests were in Al or Cu, but for one of the self-consistent mesh in Mo. Halving the smearing moves a binding energy by 0.005 eV on average (5% of a weak one), and by up to 0.025. No second code has repeated these values.", "host's_volume_per_atom_Å³": {"r²SCAN": 14.3, "PBEsol": 14.09, "RPBE": 14.69}, "lone_guests_in_r²SCAN": {"H": {"site": "between the sites", "other_sites_tried_eV_above_it": {"off-centre in a vacancy of Ir": 0.67}, "neighbours_Å": "1 Ir at 1.93, 4 Ir at 1.97, 1 Ir at 2.01", "Bader_charge": 0.01, "relaxation_volume_Å³": 2.6, "principal_elastic_dipoles_eV": [6.1, 6.1, 6.1]}, "O": {"site": "off-centre in a vacancy of Ir", "other_sites_tried_eV_above_it": {"between the sites": 0.35}, "neighbours_Å": "3 Ir at 2.00", "off_its_site_Å": 1.11, "Bader_charge": -0.79, "relaxation_volume_Å³": -0.1, "principal_elastic_dipoles_eV": [-4.1, 1.8, 1.8]}}, "pairs": [{"distance_Å": 2.06, "binding_energy_eV": {"r²SCAN": 0.972, "PBEsol": 0.88, "RPBE": 0.848}, "of_which_the_corrections_eV": {"for_images": -0.001, "to_the_densest_mesh": -0.01}, "r²SCAN": {"shared_neighbours": 0, "change_in_relaxation_volume_Å³": -0.4, "host's_largest_move_Å": 0.12, "H": {"neighbours_Å": "1 Ir at 1.79, 2 Ir at 1.86", "Bader_charge": -0.04}, "O": {"neighbours_Å": "1 Ir at 1.99, 2 Ir at 2.00", "off_its_site_Å": 1.16, "Bader_charge": -0.81}}}, {"distance_Å": 2.13, "binding_energy_eV": {"r²SCAN": 0.782, "PBEsol": 0.746, "RPBE": 0.694}, "of_which_the_corrections_eV": {"for_images": -0.001, "to_the_densest_mesh": -0.011}, "r²SCAN": {"shared_neighbours": 0, "change_in_relaxation_volume_Å³": -0.5, "host's_largest_move_Å": 0.13, "H": {"neighbours_Å": "2 Ir at 1.80", "Bader_charge": 0.02}, "O": {"neighbours_Å": "2 Ir at 1.99, 1 Ir at 2.01", "off_its_site_Å": 1.17, "Bader_charge": -0.8}}}, {"distance_Å": 2.38, "binding_energy_eV": {"r²SCAN": 0.988, "PBEsol": 0.918, "RPBE": 0.873}, "of_which_the_corrections_eV": {"for_images": -0.001, "to_the_densest_mesh": -0.006}, "r²SCAN": {"shared_neighbours": 0, "change_in_relaxation_volume_Å³": -0.7, "host's_largest_move_Å": 0.11, "H": {"neighbours_Å": "3 Ir at 1.84", "Bader_charge": -0.04}, "O": {"neighbours_Å": "3 Ir at 2.00", "off_its_site_Å": 1.11, "Bader_charge": -0.8}}}, {"distance_Å": 4.22, "binding_energy_eV": {"r²SCAN": 0.088, "PBEsol": 0.076, "RPBE": 0.082}, "of_which_the_corrections_eV": {"for_images": 0.001, "to_the_densest_mesh": -0.003}, "r²SCAN": {"shared_neighbours": 0, "change_in_relaxation_volume_Å³": 0.1, "host's_largest_move_Å": 0.11, "H": {"neighbours_Å": "3 Ir at 1.86, 3 Ir at 2.09", "Bader_charge": 0.0}, "O": {"neighbours_Å": "3 Ir at 2.00", "off_its_site_Å": 1.11, "Bader_charge": -0.79}}}, {"distance_Å": 5.18, "binding_energy_eV": {"r²SCAN": 0.025, "PBEsol": 0.023, "RPBE": 0.02}, "of_which_the_corrections_eV": {"for_images": 0.0, "to_the_densest_mesh": -0.006}, "r²SCAN": {"shared_neighbours": 0, "change_in_relaxation_volume_Å³": -0.1, "host's_largest_move_Å": 0.1, "H": {"neighbours_Å": "1 Ir at 1.92, 2 Ir at 1.96, 1 Ir at 1.97, 2 Ir at 2.01", "Bader_charge": 0.01}, "O": {"neighbours_Å": "3 Ir at 2.00", "off_its_site_Å": 1.11, "Bader_charge": -0.79}}}], "greatest_binding_energy_of_these_eV": {"r²SCAN": 0.988, "PBEsol": 0.918, "RPBE": 0.873}, "the_methods'_agreement": {"the_closest_form": "attracts in r²SCAN, PBEsol and RPBE", "each_method's_lowest_form": "attracts in r²SCAN, PBEsol and RPBE", "methods_that_prefer_another_form_than_r²SCAN's_by_over_0.02_eV": "none"}, "pairing_constant": {"about": "The number of pairs over the product of the lone guests' numbers, all three counted per host atom, in a dilute solution at equilibrium. It's summed over the listed forms that bind, each by its number of orientations, and has no vibrational or magnetic entropy, so it's good only to an order of magnitude at best. It's less sure where a lone guest rattles on its site, as F does in Cu, whose 24 orientations could as well count as one. The guests may not move fast enough to reach it.", "log10_at_100_°C": {"r²SCAN": 13.8, "PBEsol": 12.7, "RPBE": 12.2}, "log10_at_400_°C": {"r²SCAN": 7.9, "PBEsol": 7.3, "RPBE": 7.0}}, "atoms_near_r²SCAN's_lowest_pair_Å": "H 0.00 0.00 0.00; O 1.37 1.37 1.37; Ir 0.77 -1.19 -1.19; Ir -1.19 0.77 -1.19; Ir -1.19 -1.19 0.77; Ir 2.69 2.69 0.63; Ir 2.69 0.63 2.69; Ir 0.63 2.69 2.69; Ir 2.67 0.72 -1.22; Ir 2.67 -1.22 0.72; Ir 0.72 2.67 -1.22; Ir 0.72 -1.22 2.67; Ir -1.22 2.67 0.72; Ir -1.22 0.72 2.67; Ir -3.11 0.74 0.74; Ir 0.74 -3.11 0.74; Ir 0.74 0.74 -3.11; Ir 4.58 0.72 0.72; Ir 0.72 4.58 0.72; Ir 0.72 0.72 4.58", "doubts": ["Some of these results are doubtful; see the notes after them."], "notes_on_the_results": {"doubts": ["Alone, O is in effect an interstitial bound to a vacancy, so part of a binding may be to the vacancy."]}, "run_times": ["a reference's energy against its size, by r²SCAN in VASP (1 atoms): 72 s on 32 vCPUs (AMD EPYC).", "a reference's energy against its size, by PBEsol in VASP (1 atoms): 39 s on 32 vCPUs (AMD EPYC).", "a reference's energy against its size, by RPBE in VASP (1 atoms): 39 s on 32 vCPUs (AMD EPYC).", "a relaxation by r²SCAN at the quick settings, in VASP, 15 runs (108 to 109 atoms): 676 to 3,905 s each on 32 vCPUs (AMD EPYC, Intel Xeon).", "the strained host, for its stiffness, by r²SCAN in VASP, 6 runs (1 atoms): 313 to 358 s each on 32 vCPUs (AMD EPYC, Intel Xeon).", "tests of the perfect cell for a distortion and a moment, by r²SCAN in VASP (108 atoms): 4,508 s on 32 vCPUs (AMD EPYC).", "a single point by r²SCAN at the final settings, and on a denser mesh with its density held, in VASP, 10 runs (108 to 109 atoms): 1,822 to 18,598 s each on 32 vCPUs (AMD EPYC, Intel Xeon).", "a search with the learned potential PET-MAD, 9 runs: 41 to 252 s each on 8 vCPUs (AMD EPYC, Intel Xeon).", "a single point by PBEsol at the final settings, in VASP, 8 runs (108 to 109 atoms): 328 to 5,178 s each on 32 vCPUs (AMD EPYC).", "a single point by RPBE at the final settings, in VASP, 8 runs (108 to 109 atoms): 547 to 6,816 s each on 32 vCPUs (AMD EPYC, Intel Xeon)."]}